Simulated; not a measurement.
{"formula": "C7H10NO6P", "space_group": "P-1", "property": "band gap", "method": {"name": "HSE06, without phonons or spin–orbit coupling, but for the values that name the coupling", "program": "dft", "known_error": "In our tests on crystals of molecules or rare-gas atoms, HSE06's gap was 2 to 4.6 eV narrower than our G₀W₀'s and 3.8 narrower than one measured band gap, though 0.3 above one edge of absorption."}, "notes": ["Coordinates of k are in the reciprocal axes of the conventional cell."], "values": {"band_gap_eV": 4.68, "gap_type": "indirect", "valence_top_at": "zone-boundary point k = (0.5, 0, 0)", "conduction_bottom_at": "zone-boundary point k = (0, 0.5, −0.5)", "least_direct_gap_eV": 4.74, "least_direct_gap_at": "zone-boundary point k = (0, 0.5, −0.5)", "band_gap_with_spin_orbit_eV": 4.68}, "structure": {"cell": {"a": 4.806, "b": 9.8, "c": 10.181, "alpha": 106.78, "beta": 100.27, "gamma": 94.4}, "sites": [["C", "2i", 0.0339, 0.1833, 0.4488], ["C", "2i", 0.0908, 0.7426, 0.3232], ["C", "2i", 0.1206, 0.3769, 0.7168], ["C", "2i", 0.1308, 0.8387, 0.4586], ["C", "2i", 0.2399, 0.3033, 0.4896], ["C", "2i", 0.274, 0.7645, 0.2265], ["C", "2i", 0.2831, 0.4003, 0.6239], ["H", "2i", -0.0042, 0.8928, 0.6552], ["H", "2i", 0.0219, 0.5404, 0.8777], ["H", "2i", 0.1544, 0.0056, 0.91], ["H", "2i", 0.2061, 0.4239, 0.9339], ["H", "2i", 0.2936, 0.9312, 0.491], ["H", "2i", 0.3716, 0.3185, 0.4176], ["H", "2i", 0.3763, 0.543, 0.8763], ["H", "2i", 0.3315, 0.8135, 0.839], ["H", "2i", 0.4486, 0.4923, 0.6594], ["H", "2i", 0.4609, 0.1045, 0.8044], ["P", "2i", 0.2257, 0.2072, 0.0795], ["O", "2i", 0.0465, 0.8451, 0.8852], ["O", "2i", 0.2405, 0.1087, 0.9268], ["O", "2i", 0.262, 0.3623, 0.0818], ["O", "2i", 0.2871, 0.6719, 0.1188], ["O", "2i", 0.4278, 0.8936, 0.2681], ["O", "2i", 0.4776, 0.1813, 0.1873], ["N", "2i", 0.1845, 0.4771, 0.8581]], "relaxed_in": "r²SCAN+rVV10", "starting_structure": "a measured one from the Crystallography Open Database"}, "ground_state": {"method": "r²SCAN+rVV10", "program": "dft", "energy_above_hull_meV_per_atom": 128, "band_gap_eV": 3.91, "magnetic_order": "none"}, "notes_on_the_results": {"notes": ["Spin–orbit coupling doesn't change the gap in r²SCAN on this structure, and so is taken not to change HSE06's.", "The remaining notes are on the crystal's structure and ground state.", "Its volume ends 5% smaller than in the measured structure from which it began. The calculation leaves out thermal and zero-point expansion."]}, "run_times": {"this_property": ["HSE06 single point with band energies (50 atoms, 16 k-points, bands at 4 k-points): 25 s on 16 vCPUs (AMD EPYC).", "r²SCAN single point, 2 runs (50 atoms): 7 s (24 k-points) and 16 s (96 k-points) on 16 vCPUs (AMD EPYC).", "r²SCAN single point with band energies, 2 runs (50 atoms, 24 k-points): 9 s (bands at 21 k-points) and 13 s (bands at 68 k-points) on 16 vCPUs (AMD EPYC).", "r²SCAN+SOC single point with band energies (50 atoms, 24 k-points, with a search for the band edges over many further k-points): 29 s on 16 vCPUs (AMD EPYC).", "Together these used 26 vCPU-minutes.", "Of these, the runs added for a study of the band edges with spin–orbit coupling (methods run: r²SCAN, r²SCAN+SOC) used 20 vCPU-minutes.", "A calculation may also rest on runs that weren't added for it."]}}